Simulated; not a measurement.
{"series": "MoO2(CH3)I* + H* → MoO2I* + CH4*, on the clean faces of conductors", "what_changes": "the face", "about": "These values are gathered from the members' own records, and the series may have further members that aren't given here. A pair of members is compared in the methods that have both. The methods disagree on it if two put it in opposite orders, each by more than any stated margin, and it's otherwise too close to tell if one is within that margin. Signs are counted likewise. A percentage is null where the mean size is within the margin. Agreement between methods doesn't show that they're right.", "quantities": [{"quantity": "the reaction's energy, in eV", "methods_and_checks": ["Plane-wave PAW DFT. rev-vdW-DF2 made the structures and vibrations, from starts that learned potentials proposed, and r²SCAN+rVV10, optB88-vdW and RPBE are single points on those structures. optB88-vdW is close kin to rev-vdW-DF2, so their agreement shows little, and RPBE has no dispersion, so it binds large fragments too weakly. A star marks what is adsorbed. Each fragment is alone in its cell on a clean face, where a film that grows is crowded and rough. Energies are electronic, with no zero-point energy unless they say so. Against 9 binding energies of H, O and small molecules on Ru, Rh and Ir, derived from measurements, the mean absolute error was 0.33 eV (29% of the mean size) in rev-vdW-DF2, 0.49 (43%) in r²SCAN+rVV10, 0.33 (29%) in optB88-vdW and 0.29 (25%) in RPBE. In rev-vdW-DF2, all of them were too strong. RPBE's error is mostly that of NH₃ and two alkanes, which it binds too weakly or not at all. In rev-vdW-DF2, 7 differences between them of over 0.2 eV (0.61 on average) were 25% off, and 100% had the right sign. So rev-vdW-DF2 missed our pass mark (0.2 eV and 25%, with differences under 50% off and 85% right in sign). Trends between faces are barely tested. No measured case had a halogen, a precursor or a large ligand, or was on Mo or a compound. In all 26 whole reactions that were checked against tabulated enthalpies (of metal halides, carbonyls and RuO₄), all four methods put the way from the gaseous precursor to the film too far uphill, by a mean 1.6 to 1.9 eV a molecule (47% to 57% of the mean size). Their spread doesn't show this error, and how it's shared among the steps is unknown."], "members": [{"member": "Mo(110)", "note": "MoO2I* is 0.47 eV higher in rev-vdW-DF2 in the lowest pose found with no bond past the usual limit.", "rev-vdW-DF2": 0.22, "r²SCAN+rVV10": 0.36, "optB88-vdW": 0.1, "RPBE": -0.25}, {"member": "Mo(111)", "note": "MoO2I* has a pose 0.33 eV lower in rev-vdW-DF2 that counts as broken, though its Mo–I distance is only 3.57 Å, so its energy depends on where a bond is taken to end.", "rev-vdW-DF2": 0.07, "r²SCAN+rVV10": 0.15, "optB88-vdW": -0.06, "RPBE": -0.33}, {"member": "Mo(321)", "rev-vdW-DF2": 0.63, "r²SCAN+rVV10": 0.69, "optB88-vdW": 0.61, "RPBE": 0.44}], "agreement": {"margin": 0.05, "all methods but RPBE": {"on_each_member's_sign": {"agree": 2, "disagree": 1}, "on_each_pair's_order": {"agree": 3, "disagree": 0}}, "all methods": {"on_each_member's_sign": {"agree": 1, "disagree": 2}, "on_each_pair's_order": {"agree": 3, "disagree": 0}}, "r²SCAN+rVV10 against rev-vdW-DF2": {"on_each_member's_sign": {"agree": 3, "disagree": 0}, "on_each_pair's_order": {"agree": 3, "disagree": 0}, "mean_difference": 0.0933, "mean_absolute_difference_as_percent_of_the_mean_size": 30.4, "mean_absolute_difference_in_changes_between_members_as_percent_of_their_mean_size": 14.3}, "optB88-vdW against rev-vdW-DF2": {"on_each_member's_sign": {"agree": 2, "disagree": 1}, "on_each_pair's_order": {"agree": 3, "disagree": 0}, "mean_difference": -0.09, "mean_absolute_difference_as_percent_of_the_mean_size": 29.3, "mean_absolute_difference_in_changes_between_members_as_percent_of_their_mean_size": 19.6}, "RPBE against rev-vdW-DF2": {"on_each_member's_sign": {"agree": 1, "disagree": 2}, "on_each_pair's_order": {"agree": 3, "disagree": 0}, "mean_difference": -0.353, "mean_absolute_difference_as_percent_of_the_mean_size": 115.2, "mean_absolute_difference_in_changes_between_members_as_percent_of_their_mean_size": 50.0}}}, {"quantity": "the barrier, as the rise from the reactants to the highest of them, the top and the products, in eV", "methods_and_checks": ["Plane-wave PAW DFT. rev-vdW-DF2 made the structures and vibrations, from starts that learned potentials proposed, and r²SCAN+rVV10, optB88-vdW and RPBE are single points on those structures. optB88-vdW is close kin to rev-vdW-DF2, so their agreement shows little, and RPBE has no dispersion, so it binds large fragments too weakly. A star marks what is adsorbed. Each fragment is alone in its cell on a clean face, where a film that grows is crowded and rough. Energies are electronic, with no zero-point energy unless they say so. Against 15 barriers of small molecules on Ru, Rh, Ir and NiAl, derived from measurements (three are those of functionals that match molecular beams, one of them RPBE), the mean absolute error was 0.41 eV (46% of the mean size) in rev-vdW-DF2, 0.50 (55%) in r²SCAN+rVV10, 0.35 (39%) in optB88-vdW and 0.16 (18%) in RPBE. On average rev-vdW-DF2 put the 7 from the gas 0.56 eV (77%) too low, the 5 splittings on the surface 0.29 eV (31%) too low and the 3 recombinations 0.28 eV (22%) too high. In rev-vdW-DF2, 29 differences between them of over 0.2 eV (0.87 on average) were 58% off, and 86% had the right sign. So rev-vdW-DF2 missed our pass mark (0.2 eV and 25%, with differences under 50% off and 85% right in sign). RPBE met it. Trends between faces are barely tested. No measured case had a halogen, a precursor or a large ligand, or was on Mo or a silicide. In all 26 whole reactions that were checked against tabulated enthalpies (of metal halides, carbonyls and RuO₄), all four methods put the way from the gaseous precursor to the film too far uphill, by a mean 1.6 to 1.9 eV a molecule (47% to 57% of the mean size). Their spread doesn't show this error, and how it's shared among the steps is unknown."], "members": [{"member": "Mo(110)", "note": "MoO2I* is 0.47 eV higher in rev-vdW-DF2 in the lowest pose found with no bond past the usual limit. ", "rev-vdW-DF2": 0.71, "r²SCAN+rVV10": 0.75, "optB88-vdW": 0.68, "RPBE": 0.48}, {"member": "Mo(111)", "note": "MoO2I* has a pose 0.33 eV lower in rev-vdW-DF2 that counts as broken, though its Mo–I distance is only 3.57 Å, so its energy depends on where a bond is taken to end.", "rev-vdW-DF2": 0.93, "r²SCAN+rVV10": 1.05, "optB88-vdW": 0.86, "RPBE": 0.73}, {"member": "Mo(321)", "note": "On the lowest proposed path DFT couldn't converge this step's saddle, so the barrier is only an estimate, which may be too high or too low.", "rev-vdW-DF2": 1.44, "r²SCAN+rVV10": 1.5, "optB88-vdW": 1.55, "RPBE": 1.48}], "agreement": {"margin": 0.05, "all methods but RPBE": {"on_each_member's_sign": {"agree": 3, "disagree": 0}, "on_each_pair's_order": {"agree": 3, "disagree": 0}}, "all methods": {"on_each_member's_sign": {"agree": 3, "disagree": 0}, "on_each_pair's_order": {"agree": 3, "disagree": 0}}, "r²SCAN+rVV10 against rev-vdW-DF2": {"on_each_member's_sign": {"agree": 3, "disagree": 0}, "on_each_pair's_order": {"agree": 3, "disagree": 0}, "mean_difference": 0.0733, "mean_absolute_difference_as_percent_of_the_mean_size": 7.1, "mean_absolute_difference_in_changes_between_members_as_percent_of_their_mean_size": 11.0}, "optB88-vdW against rev-vdW-DF2": {"on_each_member's_sign": {"agree": 3, "disagree": 0}, "on_each_pair's_order": {"agree": 3, "disagree": 0}, "mean_difference": 0.00333, "mean_absolute_difference_as_percent_of_the_mean_size": 6.8, "mean_absolute_difference_in_changes_between_members_as_percent_of_their_mean_size": 24.7}, "RPBE against rev-vdW-DF2": {"on_each_member's_sign": {"agree": 3, "disagree": 0}, "on_each_pair's_order": {"agree": 3, "disagree": 0}, "mean_difference": -0.13, "mean_absolute_difference_as_percent_of_the_mean_size": 15.3, "mean_absolute_difference_in_changes_between_members_as_percent_of_their_mean_size": 37.0}}}]}